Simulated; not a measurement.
{"formula": "CsTmS2", "space_group": "R-3m", "property": "band gap", "method": {"name": "HSE06, without phonons or spin–orbit coupling", "program": "our DFT code", "known_error": "In our tests on six semiconductors with 4f electrons in the core, HSE06's gap was narrower than the measured one, mostly an edge of absorption, by 0.35 eV on average and by up to 0.6."}, "notes": ["Real 4f levels can lie within the gap, and absorb light below it.", "Coordinates of k are in the reciprocal axes of the conventional cell.", "The remaining notes are on the crystal's structure and ground state.", "Tm is calculated as trivalent, with its 4f electrons held in the core, so their moment and levels are left out. Its PAW file is pslibrary's, regenerated with an added f projector that was set by agreement with VASP."], "values": {"band_gap_eV": 3.0, "gap_type": "indirect", "valence_top_at": "Γ", "conduction_bottom_at": "zone-boundary point k = (0, 0.5, 1)", "least_direct_gap_eV": 3.72, "least_direct_gap_at": "zone-boundary point k = (0, 0.5, 1)"}, "structure": {"cell": {"a": 3.995, "c": 23.999}, "sites": [["Cs", "3a", 0, 0, 0], ["Tm", "3b", 0, 0, 0.5], ["S", "6c", 0, 0, 0.2269]], "relaxed_in": "r²SCAN+rVV10", "starting_structure": "a calculated one from the Materials Project"}, "ground_state": {"method": "r²SCAN+rVV10", "program": "our DFT code", "energy_above_hull_meV_per_atom": 0, "band_gap_eV": 2.41, "magnetic_order_without_4f_moments": "none"}, "run_times": {"this_property": ["Our DFT code, HSE06 single point with band energies (4 atoms, 100 k-points, bands at 1 k-point): 17 s on 16 vCPUs (AMD EPYC)."]}}